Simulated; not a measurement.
{"formula": "Zr2PdSb3", "space_group": "P-4m2", "property": "Mössbauer parameters", "of": {"nucleus": "121Sb"}, "method": {"name": "r²SCAN", "program": "dft", "known_error": "In our tests its isomer shifts missed 16 measured ones by 0.5 mm/s on average, and its quadrupole couplings missed 83 measured ones of various elements, three of them Sb's, by 10% in the median."}, "notes": ["The parameters are for atoms at rest. Velocities are for the γ ray of 37.13 keV. The coupling is eQVzz, for the ground level's tabulated quadrupole moment Q of −543 mb (Stone, IAEA, INDC(NDS)-0833, 2021). A site's number counts its element's sites in the structure's order.", "The isomer shift is against InSb, from the density at the nucleus by a straight line that is fitted to the measured shifts of 16 sites. In our tests that line put InSb itself at +0.47 mm/s, and not at zero. How well it ranks similar crystals hasn't been tested.", "Spin–orbit coupling is left out, which can move the gradients at and beside Sb. In our tests it moved some heavy elements' by next to nothing, and Bi's in Bi₂Se₃ by over half."], "structure": {"cell": {"a": 3.949, "c": 8.665}, "sites": [["Zr", "2g", 0, 0.5, 0.2622], ["Pd", "1a", 0, 0, 0], ["Sb", "1b", 0.5, 0.5, 0], ["Sb", "2g", 0, 0.5, 0.6195]], "relaxed_in": "r²SCAN", "starting_structure": "a calculated one from the Materials Project"}, "values": {"sites": {"Sb1": {"isomer_shift_mm_per_s": 1.02, "quadrupole_coupling_mm_per_s": 8.23, "Vzz_1e21_V_per_m2": -18.8, "asymmetry": 0, "Vzz_axis": "along c"}, "Sb2": {"isomer_shift_mm_per_s": 0.41, "quadrupole_coupling_mm_per_s": -2.6, "Vzz_1e21_V_per_m2": 5.94, "asymmetry": 0.74, "Vzz_axis": "along c (towards a neighbouring Zr)"}}, "mean_isomer_shift_mm_per_s": 0.61}, "ground_state": {"method": "r²SCAN", "program": "dft", "energy_above_hull_meV_per_atom": 87, "magnetic_order": "none"}, "notes_on_the_results": {"notes": ["By Löwdin's projections, Sb1's valence shell holds 1.58 s and 3.58 p electrons, of which the p orbital along the axis of Vzz holds 1.28 electrons, and the two across it 1.15 each on average; Sb2's valence shell holds 1.61 s and 3.60 p electrons, of which the p orbital along the axis of Vzz holds 1.18 electrons, and the two across it 1.21 each on average. These counts move charge from anions to cations, so they compare only between sites with like neighbours, and to about 0.03 electron. In our tests an imbalance of under 0.2 electron followed the gradient poorly. In a few test crystals an s electron was worth about −19 mm/s of shift, and a p electron +1."]}, "run_times": {"this_property": ["r²SCAN single point with electric field gradients (6 atoms, 2,904 k-points): 14 s on 16 vCPUs (AMD EPYC).", "r²SCAN single point with electric field gradients (6 atoms, 1,280 k-points): 24 s on 4 vCPUs (AMD EPYC).", "r²SCAN single point (6 atoms, 648 k-points): 14 s on 4 vCPUs (AMD EPYC).", "Together these used 6.3 vCPU-minutes."]}}